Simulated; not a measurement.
{"formula": "SrCaTe2", "space_group": "P6_3/mmc", "property": "orbital make-up of the electronic states", "method": {"name": "r²SCAN+rVV10, with Löwdin's projections of the states", "program": "our DFT code", "known_error": "In our tests on 61 crystals, our DFT code and VASP agreed within 0.05 eV on a centre and 1 point on a share nine times in ten, but another choice of orbitals often changes a share by 10 to 60% of itself, and typically moves a centre by 0.1 eV, or by 0.3 for an early metal's d and 0.7 for a metal's p."}, "notes": ["Our DFT code projects the states on free atoms' orbitals, made orthogonal by Löwdin's method, and our own script averages over energy, so counts and shares are approximate.", "A shell's centre is the mean energy of the middle 80% of its filled states, over all its element's atoms, and its marks are the means around their 10% and 90% points. Its count includes its share of the bonds, so a formally empty shell has one too.", "Energies are from the valence-band top, and states are counted down to −17 eV. A shell may have gaps between its marks, so its centre is a mean and needn't be a level. Weight in a distant band can pull a mark far out, and the centre too.", "The shares of the highest filled and the lowest empty state are means over any states that are degenerate with them. Those within 0.3 eV can differ, since a flatter band nearby can outweigh that state.", "The rest of the states lies in shells that aren't named, such as most elements' outer s, or in no orbital, as between the atoms. Most metals' empty p shells aren't projected on, so their neighbours' counts and shares take in part of that weight.", "The empty d shells of Sr and Ca are projected on for the shares, and not for the counts.", "The d shells of Sr and Ca are wide enough to take in part of the neighbours' states, so their weight in the filled states can be too high.", "These states are calculated without spin–orbit coupling, which would split Te 5p.", "The remaining notes are on the crystal's structure and ground state.", "The gap in r²SCAN+rVV10 is typically 20 to 30% too narrow, by our tests.", "With spin–orbit coupling a gap in r²SCAN+rVV10 is usually too narrow, so it needn't be nearer the real one than the gap without."], "caution": "The crystal's structure or ground state is in some doubt; see the notes after the results.", "values": {"filled_shells": {"Te 5s": {"electrons_per_atom": 1.8, "centre_eV": -10.03, "lower_mark_eV": -10.3, "upper_mark_eV": -9.9}, "Te 5p": {"electrons_per_atom": 5.4, "centre_eV": -1.6, "lower_mark_eV": -2.7, "upper_mark_eV": -0.7}}, "shares_within_0.3_eV_of_the_valence_band_top_percent": {"Te 5p": 92, "Sr 4d": 5, "Ca 3d": 2, "the rest": 2}, "shares_within_0.3_eV_of_the_conduction_band_bottom_percent": {"Sr 4d": 53, "Ca 3d": 34, "Te 5p": 3, "Te 5s": 1, "the rest": 10}, "shares_of_the_highest_filled_state_percent": {"Te 5p": 98, "the rest": 2}, "shares_of_the_lowest_empty_state_percent": {"Sr 4d": 53, "Ca 3d": 37, "Te 5p": 1, "Te 5s": 1, "the rest": 8}}, "structure": {"cell": {"a": 4.539, "c": 15.495}, "sites": [["Sr", "2c", "1/3", "2/3", 0.25], ["Ca", "2a", 0, 0, 0], ["Te", "4f", "1/3", "2/3", 0.6166]], "relaxed_in": "r²SCAN+rVV10", "starting_structure": "a calculated one from the Alexandria database"}, "ground_state": {"method": "r²SCAN+rVV10", "program": "our DFT code", "energy_above_hull_meV_per_atom": 62, "magnetic_order": "none"}, "notes_on_the_results": {"notes": ["The remaining notes are on the crystal's structure and ground state.", "Another structure of this formula, one from Alexandria in space group R-3m, lies 56 meV per atom below the crystal."]}, "run_times": {"this_property": ["Our DFT code, r²SCAN+rVV10 single point with density of states, 2 runs (8 atoms, 147 k-points, 784-point k-mesh for the density of states): 13 to 21 s each on 16 vCPUs (Intel Xeon).", "Of these, the runs added for the analysis of the shells (methods run: r²SCAN+rVV10) used 3.5 vCPU-minutes.", "Of these, the runs added for the analysis of the band edges (methods run: r²SCAN+rVV10) used 5.6 vCPU-minutes.", "A calculation may also rest on runs that weren't added for it."]}}